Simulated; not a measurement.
{"step": "TiHCpCl2* → TiCpCl2* + H*", "abbreviations": {"Cp": "cyclopentadienyl, C5H5"}, "face": "γ-TiAl(110)", "about": "Part of a network of reactions for the thermal atomic layer deposition of TiAl on itself. The slab was cut from the crystal at rev-vdW-DF2's lattice (a = 2.808, c = 4.064 Å), and is 8.4 Å thick, with its lowest 57% of atoms held and Al outermost. Its indices are those of the usual four-atom cell, whose a is √2 times that one. In rev-vdW-DF2 it had the lowest surface energy, by only 1 to 3%, of 8 endings of 5 low-index faces that aren't polar, each in its smallest cell, at chemical potentials midway between those of the film's equilibria with its two neighbouring solids. In rev-vdW-DF2's tests of this slab with Cl, CO and an adatom, a finer k-mesh than the energies' moved an energy of adsorption by up to 0.02 eV (1.3%), a wider cell (where the site was the same) by 0.02 eV (1.4%), and more held layers by 0.09 eV (6.0%), where the percentages are of those energies' mean size. The film is taken to be this form of the crystal, though it may grow in another, or be amorphous. The clean slab has no moment in rev-vdW-DF2, but r²SCAN+rVV10 has a magnetic state that is 5 meV an atom lower, which isn't used.", "method": "Plane-wave PAW DFT in our DFT code. rev-vdW-DF2 made the structures and vibrations, from starts that learned potentials proposed, and r²SCAN+rVV10, optB88-vdW and RPBE are single points on those structures. optB88-vdW is close kin to rev-vdW-DF2, so their agreement shows little, and RPBE has no dispersion, so it binds large fragments too weakly. A star marks what is adsorbed. Each fragment is alone in its cell on a clean face, where a film that grows is crowded and rough. Energies are electronic, with no zero-point energy unless they say so. The slab is Al48Ti36, with its lowest 48 atoms held, in a cell of 1.37 nm² by 27.5 Å, with a dipole correction. Its k-mesh is 2×2 shifted for structures and 3×3 for energies, which are extrapolated from a Gaussian smearing of 0.2 eV. Each energy had a search for lower electronic states. rev-vdW-DF2's also tested for a magnet, and the other methods have spin only where it found one. Wavenumbers are with the slab held still, so by the reduced mass the stretch of a bond to one of its atoms is too low, by up to about half where that atom is much the lighter. Reactants and products are each at their lowest found, and apart, from runs that aren't among those timed here. Atoms count as bonded within 1.22 times the sum of their covalent radii plus 0.1 Å, and hollows of different stacking aren't told apart.", "search": "The learned potential PET-MAD began 18 scans and 40 guesses with the bonds half made, and refined the lowest, which it also tried at 24 other places. Another learned potential climbed from 32 copies of the lowest tops. DFT tried 3 of the lowest paths, and a lower one may exist. Moves between sites and conformers are taken to be faster than the step. One calculator jumped between all these structures, which is the likely cause of any warning on its trajectory's energy.", "known_errors": ["Against 15 barriers of small molecules on Ru, Rh, Ir and NiAl, derived from measurements (three are those of functionals that match molecular beams, one of them RPBE), the mean absolute error was 0.41 eV (46% of the mean size) in rev-vdW-DF2, 0.50 (55%) in r²SCAN+rVV10, 0.35 (39%) in optB88-vdW and 0.16 (18%) in RPBE. On average rev-vdW-DF2 put the 7 from the gas 0.56 eV (77%) too low, the 5 splittings on the surface 0.29 eV (31%) too low and the 3 recombinations 0.28 eV (22%) too high. In rev-vdW-DF2, 29 differences between them of over 0.2 eV (0.87 on average) were 58% off, and 86% had the right sign. So rev-vdW-DF2 missed our pass mark (0.2 eV and 25%, with differences under 50% off and 85% right in sign). RPBE met it. Trends between faces are barely tested. No measured case had a halogen, a precursor or a large ligand, or was on Mo or a silicide.", "In all 26 whole reactions that were checked against tabulated enthalpies (of metal halides, carbonyls and RuO₄), all four methods put the way from the gaseous precursor to the film too far uphill, by a mean 1.6 to 1.9 eV a molecule (47% to 57% of the mean size). Their spread doesn't show this error, and how it's shared among the steps is unknown.", "A random 162 steps were searched again on PET-MAD alone, about three times as hard and from another seed. In rev-vdW-DF2 its top was over 0.1 eV lower (about 14% of a typical barrier) in 24, and that much higher in 11. Only 10 of the lower ones were converged saddles that lead to the products, and those were at most 0.5 eV lower.", "As a test of the program alone, VASP made r²SCAN+rVV10 single points on the same structures for 1099 steps of smaller fragments without spin. Its barriers differed from our DFT code's by a mean 0.004 eV (0.6% of their mean size), and by at most 0.03."], "outcome": "In DFT a rough band between a minimum of the reactants and one of the products showed no saddle above both, so the top is the highest minimum on it.", "top_above_the_reactants_eV": {"rev-vdW-DF2": 0.01, "r²SCAN+rVV10": 0.01, "optB88-vdW": 0.01, "RPBE": 0.01, "range": "0.00 eV, of values near zero (0.00 eV without RPBE)"}, "reaction_energy_eV": {"rev-vdW-DF2": -0.26, "r²SCAN+rVV10": -0.26, "optB88-vdW": -0.24, "RPBE": -0.26, "range": "0.02 eV, 8% of their mean size (0.02 eV without RPBE)", "signs": "agree"}, "rates": {"about": "By transition-state theory, at kT/h over the highest in free energy of the top and the two sides, with no tunnelling, diffusion or count of equivalent paths. Where two fragments meet, a constant is per site, and is to be multiplied by both coverages. The adsorbate's atoms vibrate harmonically on a rigid slab, with imaginary modes and those under 50 cm⁻¹ raised to that, which understates the entropy of what is loosely bound.", "°C": [200, 300, 400], "forward": {"rev-vdW-DF2_zero_point_change_to_the_top_eV": 0.0, "rev-vdW-DF2_prefactor_over_the_top_at_300_°C_per_s": "1.3e+13", "log10_rate_constant_per_s": {"rev-vdW-DF2": [13.0, 13.1, 13.1], "r²SCAN+rVV10": [12.9, 13.0, 13.1], "optB88-vdW": [12.9, 13.0, 13.1], "RPBE": [12.9, 13.0, 13.1], "range": [0.1, 0.1, 0.0], "range_without_RPBE": [0.1, 0.1, 0.0]}}, "backward": {"rev-vdW-DF2_zero_point_change_to_the_top_eV": -0.01, "rev-vdW-DF2_prefactor_over_the_top_at_300_°C_per_s": "1.7e+13", "log10_rate_constant_per_s": {"rev-vdW-DF2": [10.4, 10.9, 11.4], "r²SCAN+rVV10": [10.4, 11.0, 11.4], "optB88-vdW": [10.6, 11.1, 11.5], "RPBE": [10.4, 10.9, 11.3], "range": [0.2, 0.2, 0.2], "range_without_RPBE": [0.2, 0.2, 0.1]}}}, "in_rev-vdW-DF2": {"apart": {"TiHCpCl2*": "Ti to 4 Al and 1 Ti; Cl to 1 Al (×2); H to 1 Al and 2 Ti", "TiCpCl2*": "Ti to 4 Al and 1 Ti; Cl to 1 Al (×2)", "H*": "H to 1 Al and 2 Ti"}, "along_the_path": {"before": {"eV_against_the_top_on_the_structures_mesh": 0.0, "parting_Ti1–H14_Å": 2.17, "bonded": "Ti to 4 Al and 1 Ti; Cl to 1 Al (×2); H to 1 Al and 2 Ti"}, "top": {"eV_against_the_top_on_the_structures_mesh": 0.0, "parting_Ti1–H14_Å": 2.17, "bonded": "Ti to 4 Al and 1 Ti; Cl to 1 Al (×2); H to 1 Al and 2 Ti"}, "after": {"eV_against_the_top_on_the_structures_mesh": -0.03, "parting_Ti1–H14_Å": 2.7, "bonded": "Ti to 3 Al and 1 Ti; Cl to 1 Al (×2); H to 1 Al and 2 Ti"}}, "at_the_top": {"bonds_to_the_slab_Å": {"Ti1–Ti(s)": [2.96], "Ti1–Al(s)": [3.02, 3.04, 3.12, 3.16], "Cl12–Al(s)": [2.32], "Cl13–Al(s)": [2.29], "H14–Ti(s)": [1.9, 1.99], "H14–Al(s)": [1.91]}, "own_bonds_Å": {"Ti1–C2": 2.44, "Ti1–C4": 2.42, "C2–C4": 1.41, "Ti1–C6": 2.35, "C4–C6": 1.42, "Ti1–C8": 2.36, "C6–C8": 1.42, "Ti1–C10": 2.42, "C2–C10": 1.43, "C8–C10": 1.42, "Ti1–Cl12": 2.52, "Ti1–Cl13": 2.57}, "bader_charge_e": -1.53, "bader_charges_e": {"Ti1": 1.34, "C2": -0.18, "C4": -0.11, "C6": -0.12, "C8": -0.13, "C10": -0.22, "Cl12": -0.8, "Cl13": -0.79}, "work_function_eV": {"clean": 4.29, "with_it": 4.03}, "d_band_centre_of_the_bonded_atoms_when_clean_eV": 1.13, "moment_of_the_cell_μB": 0.63, "largest_move_of_a_slab_atom_Å": 0.34, "wavenumbers_cm-1": "39 53 65 69 98 134 136 165 176 201 240 256 296 300 333 582 586 683 793 804 818 824 825 889 899 988 990 1003 1043 1059 1116 1185 1240 1353 1357 1415 1423 3066 3093 3140 3149 3158", "structure_Å": "Ti1 0.00 0.00 1.76; C2 -2.09 0.67 2.83; H3 -2.86 1.34 2.43; C4 -1.03 1.03 3.69; H5 -0.75 2.05 3.96; C6 -0.36 -0.15 4.08; H7 0.53 -0.20 4.71; C8 -1.02 -1.26 3.48; H9 -0.74 -2.31 3.59; C10 -2.09 -0.76 2.71; H11 -2.89 -1.35 2.25; Cl12 1.69 1.77 2.38; Cl13 1.97 -1.51 2.43; H14 0.48 -1.32 0.11; Ti(s) 0.18 0.03 -1.19; Al(s) 2.21 1.49 0.14; Al(s) -1.97 1.44 -0.01; Al(s) 2.39 -1.35 0.19; Al(s) -2.06 -1.32 -0.04; Ti(s) 0.14 -2.71 -1.27"}}, "doubts": ["Some of these results are doubtful; see the notes after them."], "notes_on_the_results": {"doubts": ["TiHCpCl2* has a moment, but r²SCAN+rVV10 would make the whole slab a magnet. So that method ran without spin, and its energy includes rev-vdW-DF2's change with spin, of -0.06 eV.", "TiHCpCl2* has a moment in RPBE that differs from rev-vdW-DF2's by over 2 μB, so that energy may include the slab's own magnetism.", "TiCpCl2* has a moment, but r²SCAN+rVV10 would make the whole slab a magnet. So that method ran without spin, and its energy includes rev-vdW-DF2's change with spin, of -0.02 eV.", "TiCpCl2* has a moment in RPBE that differs from rev-vdW-DF2's by over 2 μB, so that energy may include the slab's own magnetism.", "The top has a moment, but r²SCAN+rVV10 would make the whole slab a magnet. So that method ran without spin, and its energy includes rev-vdW-DF2's change with spin, of -0.05 eV.", "The top has a moment in RPBE that differs from rev-vdW-DF2's by over 2 μB, so that energy may include the slab's own magnetism."]}, "run_times": ["a search for a fragment's poses with the learned potential PET-MAD (98 atoms): 1,340 s on 16 vCPUs (AMD EPYC).", "a search for a step's saddles with the learned potential PET-MAD (98 atoms): 807 s on 16 vCPUs (AMD EPYC).", "rev-vdW-DF2 search for a saddle and its ends in our DFT code, with the learned potential PET-MAD choosing the steps, 2 runs (98 atoms): 679 to 5,509 s each on 16 vCPUs (AMD EPYC, Intel Xeon).", "rev-vdW-DF2 relaxation of a slab in our DFT code (84 atoms): 24 s on 16 vCPUs (AMD EPYC).", "rev-vdW-DF2 single point on a slab in our DFT code, with a search for lower electronic states, 4 runs (84 to 98 atoms): 22 to 315 s each on 16 vCPUs (AMD EPYC, Intel Xeon).", "r²SCAN+rVV10 single point on a slab in our DFT code, with a search for lower electronic states, 2 runs (84 to 98 atoms): 122 to 162 s each on 16 vCPUs (AMD EPYC).", "optB88-vdW single point on a slab in our DFT code, with a search for lower electronic states, 2 runs (84 to 98 atoms): 37 to 1,062 s each on 16 vCPUs (AMD EPYC, Intel Xeon).", "RPBE single point on a slab in our DFT code, with a search for lower electronic states, 2 runs (84 to 98 atoms): 27 to 596 s each on 16 vCPUs (AMD EPYC).", "searches for saddles and their ends with a learned potential, and not DFT (98 atoms): 24 s on one shared H100.", "rev-vdW-DF2 force constants of an adsorbate by finite differences in our DFT code, 3 runs (98 atoms): 665 to 3,343 s each on 16 vCPUs (AMD EPYC, Intel Xeon)."]}